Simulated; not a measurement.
{"formula": "Tl2GaPaF8", "space_group": "I-4m2", "property": "refractive index and optical absorption", "method": {"name": "r²SCAN by independent particles, moved to HSE06's gap, without excitons, local fields, phonons or spin–orbit coupling", "program": "dft", "known_error": "In our tests on 54 crystals with direct gaps over 1.2 eV, it missed the refractive index measured below the gap by 3% on average, while Abbe numbers were about a quarter too high, and absorption near the edge was often only half the measured."}, "notes": ["If p, d or f levels of Tl and Pa form a band edge, spin–orbit coupling mixes them, which can brighten a weak or forbidden transition, though not one that parity forbids. r²SCAN misplaces the f levels of Pa, so the transitions from or to them are unreliable.", "The onsets share the error of HSE06's gap. In our three tests on gaps that end in an empty f level, HSE06 without spin–orbit coupling lay 0 to 1.1 eV above the measured optical gap.", "In our tests on five halides of Tl or Pb, HSE06's gap with the coupling was 0.4 to 1.0 eV narrower than the measured one.", "Coordinates of k are in the reciprocal axes of the conventional cell.", "The remaining notes are on the crystal's structure and ground state.", "Few compounds of Pa have been made, so a missing competing phase is likelier than usual.", "Where empty 5f levels set the gap, that in r²SCAN can be far narrower than a hybrid functional's, and we haven't tested it against measurement.", "With spin–orbit coupling a gap in r²SCAN is usually too narrow, so it needn't be nearer the real one than the gap without."], "caution": "Some of these results are doubtful; see the notes after them.", "structure": {"cell": {"a": 6.147, "c": 11.82}, "sites": [["Tl", "2a", 0, 0, 0], ["Tl", "2c", 0, 0.5, 0.25], ["Ga", "2b", 0, 0, 0.5], ["Pa", "2d", 0, 0.5, 0.75], ["F", "16j", 0.2052, 0.2888, 0.6415]], "relaxed_in": "r²SCAN", "starting_structure": "a calculated one from the Alexandria database"}, "values": {"refractive_index_at_long_wavelengths": 1.77, "electronic_permittivity": 3.12, "refractive_index_at_589_nm": 1.81, "birefringence_at_long_wavelengths": 0.004, "birefringence_at_589_nm": 0.005, "abbe_number": 25, "onset_of_direct_absorption_at_1_per_μm_eV": 4.4, "onset_above_band_gap_eV": 0.06, "onset_of_direct_absorption_at_10_per_μm_eV": 4.46, "direct_absorption_at_589_nm_per_μm": 0, "efficiency_of_an_ideal_solar_cell_0.5_μm_thick_by_direct_absorption_percent": 0.0}, "ground_state": {"method": "r²SCAN", "program": "dft", "energy_above_hull_meV_per_atom": 109, "magnetic_order": "none"}, "notes_on_the_results": {"notes": ["Every transition is moved up by 1.04 eV, which makes the least direct gap 4.40 eV, as in HSE06. The band gap in HSE06 is 4.33 eV, and without phonons nothing is absorbed between the two.", "The transition across r²SCAN's least direct gap, at the zone-boundary point k = (0.5, 0.5, 0), is weak: its Kane energy 2|p|²/m is 0.36 eV, as a mean over polarisations (0.32 across c and 0.44 along c). That is summed over the 3 transitions within about 0.03 eV of the lowest. The first transition at that point whose mean Kane energy is 1 eV or more lies 1.99 eV higher. But absorption is strong just above that gap, so the transition across the least direct gap doesn't describe the edge.", "Up to 11 eV, the mean ε₂, smoothed by 0.1 eV, has peaks of 2.7 at 4.7 eV, 4.5 at 7.2 eV and 4.0 at 8.8 eV.", "Spin–orbit coupling, which is left out, narrows the least direct gap by 0.21 eV, and may move the onsets by as much."]}, "run_times": {"this_property": ["HSE06 single point with band energies (12 atoms, 3×3×3 k-mesh, bands at 4 k-points): 53 s on 16 vCPUs (Intel Xeon).", "r²SCAN single point with independent-particle optics (12 atoms, 75 k-points, 111 bands, k·p interpolation between the k-points): 65 s on 4 vCPUs (Intel Xeon).", "r²SCAN single point with independent-particle optics (12 atoms, 75 k-points, 1 k-point for the optics, 34 empty bands): 27 s on 4 vCPUs (Intel Xeon).", "Together these used 20 vCPU-minutes."]}}